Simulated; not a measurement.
{"formula": "YP3O9", "space_group": "P2_1/m", "property": "orbital make-up of the electronic states", "method": {"name": "r²SCAN, with Löwdin's projections of the states", "program": "our DFT code", "known_error": "In our tests on 61 crystals, our DFT code and VASP agreed within 0.05 eV on a centre and 1 point on a share nine times in ten, but another choice of orbitals often changes a share by 10 to 60% of itself, and typically moves a centre by 0.1 eV, or by 0.3 for an early metal's d and 0.7 for a metal's p."}, "notes": ["Our DFT code projects the states on free atoms' orbitals, made orthogonal by Löwdin's method, and our own script averages over energy, so counts and shares are approximate.", "A shell's centre is the mean energy of the middle 80% of its filled states, over all its element's atoms, and its marks are the means around their 10% and 90% points. Its count includes its share of the bonds, so a formally empty shell has one too.", "What a shell has below the lowest energy that is counted, as in the 2s bands of N, O and F, is left out, so its count can be short.", "Energies are from the valence-band top, and states are counted down to −12 eV. A shell may have gaps between its marks, so its centre is a mean and needn't be a level. Weight in a distant band can pull a mark far out, and the centre too.", "The shares of the highest filled and the lowest empty state are means over any states that are degenerate with them. Those within 0.3 eV can differ, since a flatter band nearby can outweigh that state.", "The d shell of Y is wide enough to take in part of the neighbours' states, so its weight in the filled states can be too high.", "The remaining notes are on the crystal's structure and ground state.", "The gap in r²SCAN is typically 20 to 30% too narrow, by our tests."], "caution": "Some of these results are doubtful; see the notes after them.", "values": {"filled_shells": {"Y 4d": {"electrons_per_atom": 1.1, "centre_eV": -3.18, "lower_mark_eV": -5.8, "upper_mark_eV": -0.8}, "P 3p": {"electrons_per_atom": 1.1, "centre_eV": -5.43, "lower_mark_eV": -9.8, "upper_mark_eV": -1.8}, "O 2p": {"electrons_per_atom": 5.0, "centre_eV": -2.6, "lower_mark_eV": -6.8, "upper_mark_eV": -0.4}}, "shares_within_0.3_eV_of_the_valence_band_top_percent": {"O 2p": 97, "P 3p": 1, "the rest": 1}, "shares_within_0.3_eV_of_the_conduction_band_bottom_percent": {"O 2p": 4, "Y 4d": 2, "P 3p": 1, "the rest": 93}, "shares_of_the_highest_filled_state_percent": {"O 2p": 98, "the rest": 1}, "shares_of_the_lowest_empty_state_percent": {"O 2p": 3, "Y 4d": 1, "the rest": 96}}, "structure": {"cell": {"a": 7.008, "b": 9.714, "c": 11.047, "beta": 91.86}, "sites": [["Y", "2e", 0.1731, 0.25, 0.4633], ["Y", "2e", 0.3117, 0.25, 0.9815], ["P", "2e", 0.6851, 0.25, 0.3727], ["P", "2e", 0.8224, 0.25, 0.8949], ["P", "4f", 0.2663, 0.0102, 0.2326], ["P", "4f", 0.3271, 0.0339, 0.716], ["O", "2e", 0.4904, 0.25, 0.4228], ["O", "2e", 0.626, 0.25, 0.9424], ["O", "2e", 0.8524, 0.25, 0.4595], ["O", "2e", 0.989, 0.25, 0.9816], ["O", "4f", 0.1492, 0.0864, 0.32], ["O", "4f", 0.151, 0.6251, 0.1974], ["O", "4f", 0.2292, 0.0911, 0.6057], ["O", "4f", 0.2804, 0.0902, 0.8363], ["O", "4f", 0.2959, 0.6279, 0.723], ["O", "4f", 0.3279, 0.0839, 0.122], ["O", "4f", 0.449, 0.5503, 0.3052]], "relaxed_in": "r²SCAN", "starting_structure": "a measured one from the Crystallography Open Database"}, "ground_state": {"method": "r²SCAN", "program": "our DFT code", "energy_above_hull_meV_per_atom": 0, "magnetic_order": "none"}, "notes_on_the_results": {"notes": ["The rest of the states lies in shells that aren't named, such as most elements' outer s, or in no orbital, as between the atoms. At the conduction-band bottom it is so large that the named shells are a poor description. Most metals' empty p shells aren't projected on, so their neighbours' counts and shares take in part of that weight."]}, "run_times": {"this_property": ["Our DFT code, r²SCAN single point with density of states (52 atoms, 36 k-points, 240-point k-mesh for the density of states): 1.9 min on 16 vCPUs (AMD EPYC)."]}}